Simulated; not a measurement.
{"formula": "MnB2", "space_group": "P6/mmm", "property": "sound speeds, the Debye temperature, and rough estimates of the thermal conductivity", "method": {"name": "Christoffel's equation for sound, starting from the crystal as relaxed in r²SCAN+D3", "program": "dft", "run_in": "r²SCAN+D3", "by_quantity": ["Debye temperature, longitudinal speed of sound, transverse speed of sound: r²SCAN+D3, from the elastic constants"], "in_general": "The elastic constants, from strained cells in the ground state's own method, give the speeds and the Debye temperature. Cahill's model gives the conductivity of a glass, and Slack's formula a rough one for the crystal, with no scattering calculated and the anharmonicity guessed from Poisson's ratio. In our test on 51 measured crystals, with r²SCAN's elastic constants, Slack's was typically off by a factor of 2.6, either way. The ground state's own program gives the stresses. Our own scripts fit the elastic constants to them, and apply the published formulas."}, "structure": {"cell": {"a": 2.995, "c": 2.998}, "sites": [["Mn", "1a", 0, 0, 0], ["B", "2d", "1/3", "2/3", 0.5]], "relaxed_in": "r²SCAN+D3", "starting_structure": "a measured one from the Crystallography Open Database"}, "values": {"longitudinal_sound_speed_of_a_polycrystal_in_km/s": 8.9, "shear_sound_speed_of_a_polycrystal_in_km/s": 5.62, "Debye_mean_of_the_sound_speeds_in_km/s": 6.1, "highest_sound_speed_in_any_direction_in_km/s": 10.21, "lowest_sound_speed_in_any_direction_in_km/s": 4.94, "acoustic_impedance_of_a_polycrystal_in_MRayl": 48.6, "Debye_temperature_from_the_elastic_constants_in_K": 918, "least_lattice_thermal_conductivity_at_300_K_by_Cahill's_model_in_W/(m_K)": 1.83, "lattice_thermal_conductivity_at_300_K_by_Slack's_formula_in_W/(m_K)": null}, "notes_on_the_results": {"notes": ["Sound, from the elastic constants by the DFT code's r²SCAN+D3: in a polycrystal 8.90 km/s lengthwise and 5.62 in shear, from a bulk modulus of 202 GPa, a shear modulus of 173 GPa and a density of 5.46 g/cm³. Its acoustic impedance is 48.6 MRayl.", "The three waves' speeds in km/s are 10.21, 6.45 and 4.94 along a; 7.50, 4.94 and 4.94 along c. Over all directions they range from 4.94 to 10.21.", "Debye temperature: 918 K, from a mean speed of 6.10 km/s, which is over the single crystal's directions and weights the slowest waves most.", "Cahill's model gives 1.83 W/(m K) at 300 K for the conductivity that its lattice would have as a glass, which is roughly the least that it could have.", "In r²SCAN+D3 it is a metal, whose electrons carry and scatter heat, so Slack's estimate is left out."]}, "run_times": {"this_calculation": ["r²SCAN+D3 relaxation in a fixed cell for the elastic constants, 5 runs (6 atoms, 6,348 k-points, spin-polarised): from 11 s (1 step) to 87 s (3 steps) on 16 vCPUs (AMD EPYC), summing to 3.5 min."]}}